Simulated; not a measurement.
{"formula": "MgS2O6F2", "space_group": "P-3", "property": "lattice thermal conductivity", "of": {"temperature_K": 300}, "method": {"name": "the phonons' Boltzmann equation with three-phonon, four-phonon and isotope scattering, and wave-like tunnelling between branches, on forces from r²SCAN+rVV10", "program": "The DFT code, and phono3py 4.13, with our own scripts for the force constants, the four-phonon rates and the isotopes' scattering", "known_error": "In our test of r²SCAN+rVV10 near 300 K on 14 crystals of layers or chains, and none of molecules, it was typically a factor of 1.4 from the measured value, and mostly too high. Our first tests had four-phonon rates from the quartic constants alone. With this record's method, on r²SCAN's or r²SCAN+rVV10's forces from the DFT code, 68 crystals' conductivities near 300 K lay a median of 12% above their measured values, and missed them by a factor of 1.3 on average. Most of those have no molecular ion."}, "notes": ["The crystal is taken as perfectly ordered, and any mixing of its elements on one kind of site, as in a solid solution, would usually lower the conductivity, and greatly if their masses differ widely.", "The conductivity is a mean over directions, for the perfect lattice as it is at 0 K, whether or not that survives to this temperature.", "The force constants were fitted to the forces in 128 randomly displaced supercells, with Born charges found by perturbation theory with r²SCAN.", "Across weak bonds the value is the least sure: in three layered crystals, other random supercells moved it by 11 to 24%, and the ratio of the best direction to the worst by up to 37%.", "The strongest bonds set the cubic forces' share, which says little of a loosely held atom.", "The carriers' medians are weighted by the heat that each mode carries, and that of the free path needn't be the product of the other two. These medians follow whichever modes still carry the heat, so more scattering can raise them.", "The carriers' speed along a direction is only its part that way, and the figures that name no direction are of the mean.", "Branches are counted from the lowest at each wavevector.", "The phonons' mesh has 847 wavevectors, and a listed mode's share of the heat is that of all its equivalent wavevectors together. The modes nearest Γ also stand for the longer waves that the mesh misses, so their shares, and those of the lowest frequencies, depend on the mesh.", "Tunnelling between branches is in the conductivity, and is left out of the shares of the heat and of the medians.", "The grains' walls are taken to scatter every phonon. The values by axis within one grain have the bulk crystal's tunnelling.", "Wavevectors q are in the reciprocal axes of the conventional cell.", "The remaining notes are on the crystal's structure and ground state.", "The gap in r²SCAN+rVV10 is typically 20 to 30% too narrow, by our tests."], "values": {"conductivity_W_per_m_K": 2.4, "conductivity_by_axis_W_per_m_K": {"a": 3.1, "b": 3.1, "c": 0.95}, "isotopically_pure_conductivity_W_per_m_K": 2.4, "conductivity_in_100_nm_grains_W_per_m_K": 2.0, "conductivity_by_axis_within_one_100_nm_grain_W_per_m_K": {"a": 2.6, "b": 2.6, "c": 0.78}, "frequency_below_which_heat_is_carried_in_100_nm_grains_cm-1": {"50%": 73, "90%": 325}, "percent_of_heat_by_the_lowest_three_branches_in_100_nm_grains": 70, "lattice_thermal_diffusivity_mm2_per_s": 1.2, "isochoric_heat_capacity_MJ_per_m3_K": 2.05, "heat_carriers": {"median_free_path_nm": 9.3, "median_speed_km_per_s": 2.4, "median_lifetime_ps": 3.3, "percent_of_heat_capacity_that_carries_half_the_heat": 2.0}, "heat_carriers_along_the_best_direction": {"median_speed_km_per_s": 2.0, "median_lifetime_ps": 3.2, "percent_of_heat_capacity_that_carries_half_the_heat": 1.5}, "heat_carriers_along_the_worst_direction": {"median_speed_km_per_s": 1.6, "median_lifetime_ps": 8.1, "percent_of_heat_capacity_that_carries_half_the_heat": 0.38}, "frequency_below_which_heat_is_carried_cm-1": {"50%": 63, "90%": 213}, "percent_of_heat_by_frequency_cm-1": {"0 to 50": 40, "50 to 100": 33, "100 to 150": 9, "150 to 200": 8, "200 to 250": 1, "250 to 300": 0, "300 to 350": 3, "350 to 400": 2, "over 400": 5}, "percent_of_heat_by_branch": {"1": 16, "2": 34, "3": 24, "4": 2, "5": 2, "6": 1, "7 to 33": 22}, "modes_that_carry_the_most_heat": [{"branch": 3, "at": "q = (1/11, 0, 0)", "equivalent_wavevectors": 6, "frequency_cm-1": 33, "speed_km_per_s": 4.8, "lifetime_ps": 14, "percent_of_heat": 5.5}, {"branch": 2, "at": "q = (1/11, 0, 0)", "equivalent_wavevectors": 6, "frequency_cm-1": 24, "speed_km_per_s": 3.5, "lifetime_ps": 27, "percent_of_heat": 5.3}, {"branch": 3, "at": "q = (1/11, 0, 1/7)", "equivalent_wavevectors": 6, "frequency_cm-1": 38, "speed_km_per_s": 3.9, "lifetime_ps": 9.1, "percent_of_heat": 2.1}, {"branch": 1, "at": "q = (1/11, 0, 0)", "equivalent_wavevectors": 6, "frequency_cm-1": 17, "speed_km_per_s": 2.5, "lifetime_ps": 19, "percent_of_heat": 2.0}, {"branch": 2, "at": "q = (0, 1/11, 1/7)", "equivalent_wavevectors": 6, "frequency_cm-1": 26, "speed_km_per_s": 2.6, "lifetime_ps": 18, "percent_of_heat": 1.9}, {"branch": 1, "at": "q = (1/11, 0, 1/7)", "equivalent_wavevectors": 6, "frequency_cm-1": 22, "speed_km_per_s": 2.3, "lifetime_ps": 20, "percent_of_heat": 1.7}, {"branch": 1, "at": "q = (0, 1/11, 1/7)", "equivalent_wavevectors": 6, "frequency_cm-1": 20, "speed_km_per_s": 2.0, "lifetime_ps": 23, "percent_of_heat": 1.4}, {"branch": 3, "at": "q = (1/11, 1/11, 0)", "equivalent_wavevectors": 6, "frequency_cm-1": 56, "speed_km_per_s": 4.3, "lifetime_ps": 5.5, "percent_of_heat": 1.3}], "heat_capacity_weighted_anharmonic_linewidth_percent_of_frequency": 2.5, "cubic_forces_at_classical_thermal_displacements_percent_of_harmonic": 13, "four_phonon_percent_of_heat_carrying_phonons_scattering": 13, "tunnelling_percent_of_conductivity": 9}, "structure": {"cell": {"a": 5.038, "c": 6.515}, "sites": [["Mg", "1a", 0, 0, 0], ["S", "2d", "1/3", "2/3", 0.2345], ["O", "6g", 0.0851, 0.3654, 0.1827], ["F", "2d", "1/3", "2/3", 0.4734]], "relaxed_in": "r²SCAN+rVV10", "starting_structure": "a guess, made by putting other elements into another crystal's structure, and relaxing or resizing it with learned potentials"}, "ground_state": {"method": "r²SCAN+rVV10", "program": "dft", "energy_above_hull_meV_per_atom": 0, "magnetic_order": "none"}, "notes_on_the_results": {"notes": ["The isotopes' scattering is by Tamura's formula, with each atom's density of modes from our own sum over 30,303 wavevectors, in place of phono3py's widths.", "The four-phonon rates are our own sum of the golden rule. Beside the quartic constants, their amplitude has the cubic ones in second order, which cancel much of the quartic term where stiff bonds swing.", "Resonances, which the three-phonon rates already count, are subtracted from the four-phonon ones, and a rate that then falls below zero is set to zero.", "The conductivity would be 16% higher without four-phonon scattering, and 3% lower in the relaxation-time approximation.", "Our own correction for the longest sound waves, which phono3py's mesh samples poorly, gives 10% of the conductivity.", "Tunnelling isn't calculated again for the mean values without four-phonon scattering, with one isotope of each element and in grains, but is held at 0.21 W/(m K).", "By the fitted force constants, the lowest optical mode at Γ is 96 cm⁻¹, with 65% of its kinetic energy on O, 20% on F and 15% on S; and the lowest mode of the waves that double the cell, at A, is 45 cm⁻¹, moving the atoms mostly perpendicular to c, with 49% of its kinetic energy on O, 30% on S, 11% on Mg and 10% on F.", "A separate calculation of its harmonic spectrum, by frozen waves, found no imaginary mode at its own wavevectors."]}, "run_times": {"this_property": ["Drawing of randomly displaced supercells: 1 s on 4 vCPUs (Intel Xeon).", "r²SCAN+rVV10 single point, 78 runs: from 6 s (44 atoms, 2×2×2 k-mesh) to 20 s (55 atoms, 2×2×2 k-mesh) on 16 vCPUs (AMD EPYC), summing to 13 min.", "r²SCAN+rVV10 single point, 54 runs: from 8 s (33 atoms, 6 k-points) to 19 s (55 atoms, 4 k-points) on 4 vCPUs (AMD EPYC), summing to 11 min.", "r²SCAN DFPT permittivity and Born charges with their ground state (11 atoms, 81 k-points, further k-points of its own for the field's response): 8 s on 16 vCPUs (AMD EPYC).", "phono3py and our own script, phonon Boltzmann transport with three-phonon scattering and randomly sampled four-phonon processes, after a fit of force constants to given forces (11 atoms, 847 three-phonon q-points): 10 min on 16 vCPUs (AMD EPYC).", "Together these used 7.0 vCPU-hours."]}}